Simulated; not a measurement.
{"series": "Molecular crystals with Sb and Si bonded to C, Cl, N, and no metal", "what_changes": "the molecule", "about": "These values are gathered from the members' own records, and the series may have further members that aren't given here. A pair of members is compared in the methods that have both. The methods disagree on it if two put it in opposite orders, each by more than any stated margin, and it's otherwise too close to tell if one is within that margin. Signs are counted likewise. A percentage is null where the mean size is within the margin. Agreement between methods doesn't show that they're right.", "quantities": [{"quantity": "the static energy of sublimation, in kJ/mol", "methods_and_checks": ["Plane-wave PAW DFT in VASP 6.6.1, at 520 eV, without spin–orbit coupling. rev-vdW-DF2 relaxed the crystal, with its cell and in its starting symmetry unless a mode at Γ proved clearly unstable, and the free molecule. r²SCAN-D4, r²SCAN+rVV10 and, in all but the dearest crystals, PBE0-D4 are single points on those structures. The compound is taken to stay this crystal and to evaporate whole: melting, other crystal forms, the loss of a ligand and decomposition weren't calculated, so a value doesn't show that it can be sublimed. In a check against measurements, rev-vdW-DF2 met our marks for enthalpies and temperatures, but missed our mark for changes between like compounds. They're mostly halides, carbonyls, cyclopentadienyls and β-diketonates, with no amide or alkoxide. Some vibrations, single points and gases' shapes were redone after its first scores. On 69 measured crystals the enthalpy's mean error was 13% in rev-vdW-DF2, 13% in r²SCAN-D4, 19% in r²SCAN+rVV10 and 11% in PBE0-D4, with biases of +8%, +3%, +17% and +3%. Part of that is the measurements', as two of one compound differ by 13% on average, in the 39 that have several. In rev-vdW-DF2 the change between 92 like pairs was off by 14 kJ/mol (81% of its mean size), with the right sign in 40 of the 53 changes of 10 kJ/mol or more. On 29, the kelvins at which a measured pressure is reached were off by 8%, 12%, 8% and 12%, in that order of methods, and the pressures by a mean 1.0, 1.6, 1.0 and 1.7 powers of ten. For the 16 metal-organics, hypothetical packings included, log10 of the calculated pressure over the measured one averaged +1.2, +1.9, +0.1 and +2.4, and 9 M(acac)3's entropies of sublimation were 12 to 20% too high, which r²SCAN+rVV10's high enthalpies offset. Hypothetical packings were off by 24% in 25 enthalpies and 15% in 6 temperatures, in rev-vdW-DF2. The worst temperature, ZrBr4's, was off by -44%."], "members": [{"member": "C6H18Cl2NSbSi2 (C[Si](C)(C)[N]([Sb]([Cl])[Cl])[Si](C)(C)C) in P-1, COD 4335410", "rev-vdW-DF2": 105.7, "r²SCAN-D4": 92.6, "r²SCAN+rVV10": 103.3, "PBE0-D4": 96.9}, {"member": "C6H18Cl2NSbSi2 (C[Si](C)(C)[N]([Sb]([Cl])[Cl])[Si](C)(C)C) in P3_2, COD 4329830", "rev-vdW-DF2": 106.7, "r²SCAN-D4": 93.9, "r²SCAN+rVV10": 104.5, "PBE0-D4": 97.6}, {"member": "C12H36ClN2SbSi4 (C[Si](C)(C)[N]([Sb]([Cl])[N]([Si](C)(C)C)[Si](C)(C)C)[Si](C)(C)C) in P2_1/c, COD 4335415", "rev-vdW-DF2": 125.9, "r²SCAN-D4": 107.7, "r²SCAN+rVV10": 121.7, "PBE0-D4": 109.3}], "agreement": {"margin": 2.0, "all methods": {"on_each_member's_sign": {"agree": 3, "disagree": 0}, "on_each_pair's_order": {"agree": 2, "disagree": 0, "too_close_to_tell": 1}}, "r²SCAN-D4 against rev-vdW-DF2": {"on_each_member's_sign": {"agree": 3, "disagree": 0}, "on_each_pair's_order": {"agree": 2, "disagree": 0, "too_close_to_tell": 1}, "mean_difference": -14.7, "mean_absolute_difference_as_percent_of_the_mean_size": 13.0, "mean_absolute_difference_in_changes_between_members_as_percent_of_their_mean_size": 26.7}, "r²SCAN+rVV10 against rev-vdW-DF2": {"on_each_member's_sign": {"agree": 3, "disagree": 0}, "on_each_pair's_order": {"agree": 2, "disagree": 0, "too_close_to_tell": 1}, "mean_difference": -2.93, "mean_absolute_difference_as_percent_of_the_mean_size": 2.6, "mean_absolute_difference_in_changes_between_members_as_percent_of_their_mean_size": 9.9}, "PBE0-D4 against rev-vdW-DF2": {"on_each_member's_sign": {"agree": 3, "disagree": 0}, "on_each_pair's_order": {"agree": 2, "disagree": 0, "too_close_to_tell": 1}, "mean_difference": -11.5, "mean_absolute_difference_as_percent_of_the_mean_size": 10.2, "mean_absolute_difference_in_changes_between_members_as_percent_of_their_mean_size": 38.6}}}]}